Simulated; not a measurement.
{"kind": "a ferroelectric domain wall in a random alloy", "material": "Al₀.₅₇₄Sc₀.₂₁₃Y₀.₂₁₃N", "phase": "wurtzite (P6₃mc), whose non-polar parent has flat hexagonal layers. That phase is assumed, and needn't be the stable one, nor switch in practice", "condition": "on its own relaxed lattice", "wall": "180° wall on (10-10), the zigzag inversion boundary IDB*", "method": "Plane-wave PAW DFT at 0 K, with no applied field and no zero-point energy, in the DFT code, whose builds are named with the runs below. The main method is r²SCAN+rVV10, on whose forces the structures were relaxed. The periodic cell has 216 sites and two walls, and is 26 Å long. It holds one random arrangement (number 1), with the guests spread evenly over the planes, and its lattice is the single domain's, relaxed in the host's shape. The wall's energy is the mean of four walls, from two cells in which the domains have changed places, so that the alloy's local preference for either domain cancels. One wall was then put at four places, 2.9 Å apart, which climbing elastic bands join, with the wall held flat, so that all the rows of atoms in one plane reverse together. A wall that moves row by row meets lower barriers. The learned potential PET-MAD proposed starts and steps. It relaxed 6 shaken copies of each single domain, 11 of each place of the wall and several starting paths for each band, and DFT tried the lowest. A copy of a single domain in which a row had reversed wasn't counted, though in a rich alloy one can be lower. The values in r²SCAN, PBEsol, LDA and HSE06 are single points on the main method's structures, stretched as each one's lattice of the pure host is, which tend to agree better than separate relaxations would. In a rich alloy the pure host's stretch leaves the other methods under stress. The DFT code's energies are on a shifted 2×2×1 k-mesh, at a cutoff of 540 eV (510 in HSE06). Its search for lower electronic states was on for each of those points, which were closed shells, without spin.", "numerical_checks": "One arrangement in a small cell is only a sample. Along one series of AlScN the wall's energy strayed from a smooth trend by up to about 20%. Barriers hold only for the cell that is named, since in AlN eight lone defects' effects on one changed by 100% of their mean size, on average, in a cell of twice the area.", "series": ["The 180° wall on (10-10), the zigzag inversion boundary IDB*, in AlN alloyed with Sc and Y in the ratio 1:1, in arrangement 1, changing the share of its Al that is replaced", "The 180° wall on (10-10), the zigzag inversion boundary IDB*, in AlN with about 42% of its Al replaced, in arrangement 1, changing the guests"], "lab_check": "No measured barrier or binding energy was found, nor any directly measured wall energy, so those are unchecked. The main method met five of six marks on walls' structure and gap, which were set beforehand. At GaN's (10-10) wall one domain's Ga layers lie 7.5 pm along c from the other's N layers, against a measured 8 ± 1 (7% less), and the wall expands by 4.7 pm, against 0 ± 4, which is the miss (1.7% of the planes' spacing; Labat et al., doi:10.1021/acsnano.5b03857). That plane is lower than (11-20), as is seen. The gap there is unchanged within 0.4%, where luminescence suggests a fall of 0.55% (arXiv:1607.04036). That met its mark only barely, so small changes of a gap shouldn't be trusted. In GaN with 31% Sc, the steps between facing columns are 2% larger for the metals, and 15% smaller for N, than those imaged in a film that its authors modelled at that share (arXiv:2312.08645).", "wall_energy_mJ_per_m2": {"r²SCAN+rVV10": 184, "r²SCAN": 176, "PBEsol": 164, "LDA": 175, "HSE06": 171}, "mean_barrier_of_the_three_steps_in_both_directions_mJ_per_m2": {"r²SCAN+rVV10": 233, "r²SCAN": 234, "PBEsol": 212, "LDA": 222, "HSE06": 231}, "agreement": "The methods agree on the sign of the wall's energy, and span 11% of the largest value. The methods agree on the sign of the mean barrier to one step of the wall, and span 9% of the largest value.", "frame": "The wall lies in the xy plane, with the domain A above it and B below, and a step moves it upwards, so that B grows. From the non-polar parent, A's cations are shifted against its anions towards +x, and B's towards −x, and at a 90° wall both towards +z as well. A row is a line of atoms along x.", "steps": [{"band": 1, "cations_in_the_rows_that_reverse": {"Y": 3, "Al": 7, "Sc": 2}, "barrier_upwards_and_downwards_eV": {"r²SCAN+rVV10": [1.946, 1.47], "r²SCAN": [1.97, 1.477], "PBEsol": [1.776, 1.342], "LDA": [1.818, 1.384], "HSE06": [1.951, 1.458]}}, {"band": 2, "cations_in_the_rows_that_reverse": {"Al": 6, "Sc": 3, "Y": 3}, "barrier_upwards_and_downwards_eV": {"r²SCAN+rVV10": [1.875, 1.649], "r²SCAN": [1.893, 1.673], "PBEsol": [1.725, 1.542], "LDA": [1.765, 1.569], "HSE06": [1.878, 1.669]}}, {"band": 3, "cations_in_the_rows_that_reverse": {"Al": 7, "Sc": 3, "Y": 2}, "barrier_upwards_and_downwards_eV": {"r²SCAN+rVV10": [1.163, 0.878], "r²SCAN": [1.167, 0.875], "PBEsol": [1.041, 0.795], "LDA": [1.087, 0.837], "HSE06": [1.12, 0.825]}}], "in_r²SCAN+rVV10": {"lattice_Å": {"a": 3.362, "c": 5.1}, "shift_between_the_domains_as_a_share_of_the_pure_host's": 0.88, "wall's_area_in_the_cell_Å2": 102.9, "pure_host's_wall_energy_mJ_per_m2": 257, "bonds_and_charges": {"about": "An ion's neighbours are the counter-ions within 1.27 times the mean of its three shortest bonds.", "in_a_single_domain": {"Al": {"ions_by_number_of_neighbours": {"4": 62}, "shortest_mean_longest_bond_Å": [1.82, 1.928, 2.116], "least_and_most_Bader_charge": [2.46, 2.49]}, "N": {"least_and_most_Bader_charge": [-2.5, -1.81]}, "Sc": {"ions_by_number_of_neighbours": {"4": 21, "5": 2}, "shortest_mean_longest_bond_Å": [1.999, 2.104, 2.365], "least_and_most_Bader_charge": [1.86, 1.91]}, "Y": {"ions_by_number_of_neighbours": {"4": 14, "5": 9}, "shortest_mean_longest_bond_Å": [2.136, 2.267, 2.783], "least_and_most_Bader_charge": [1.95, 2.01]}}, "within_2.9_Å_of_the_walls": {"Al": {"ions_by_number_of_neighbours": {"4": 27}, "shortest_mean_longest_bond_Å": [1.806, 1.923, 2.131], "least_and_most_Bader_charge": [2.46, 2.5]}, "N": {"least_and_most_Bader_charge": [-2.5, -1.82]}, "Sc": {"ions_by_number_of_neighbours": {"4": 8, "5": 2}, "shortest_mean_longest_bond_Å": [1.998, 2.11, 2.374], "least_and_most_Bader_charge": [1.86, 1.92]}, "Y": {"ions_by_number_of_neighbours": {"4": 8, "5": 3}, "shortest_mean_longest_bond_Å": [2.14, 2.248, 2.799], "least_and_most_Bader_charge": [1.95, 2.01]}}}}, "gap_on_the_k-mesh,_which_misses_Γ,_in_a_single_domain_and_with_the_walls_eV": {"r²SCAN+rVV10": [3.43, 3.32], "HSE06": [4.28, 4.18]}, "structure_in_r²SCAN+rVV10": {"about": "The atoms within 2.9 Å of the plane where the domains were joined, in Å.", "cell": [[10.2, 0.0, 0.0], [0.0, 10.086, 0.0], [-0.185, 1.701, 26.212]], "atoms": ["Y -0.159 6.499 -1.978", "N 2.782 6.724 -1.794", "Al -0.318 -0.031 -1.986", "N 2.806 -0.397 -2.176", "Al -0.367 3.371 -1.965", "N 3.043 3.434 -2.196", "Al 4.793 6.616 -1.944", "N 7.829 6.376 -2.074", "Sc 4.936 -0.073 -2.035", "N 7.973 0.161 -1.898", "Al 4.893 3.420 -2.062", "N 7.913 3.375 -1.980", "Al 2.226 8.324 -1.004", "N 0.193 8.527 -0.874", "Y 2.346 1.607 -1.274", "N 0.122 1.663 -1.355", "Sc 2.481 4.914 -0.886", "N 0.308 4.689 -0.793", "Y 7.602 8.337 -0.943", "N 5.377 8.210 -1.161", "Al 7.450 1.764 -1.098", "N 5.455 1.812 -1.148", "Al 7.224 4.889 -1.081", "N 5.234 5.008 -1.019", "Al 0.383 8.348 1.047", "N 2.408 8.232 0.929", "Sc -0.040 1.807 0.807", "N 2.011 1.894 0.843", "Al 0.384 5.061 1.067", "N 2.253 5.145 1.134", "Y 5.060 8.428 1.046", "N 7.334 8.631 1.234", "Sc 5.538 1.838 0.925", "N 7.791 1.731 0.941", "Al 5.359 4.944 0.910", "N 7.275 4.738 0.815", "Y 2.507 10.254 2.006", "N -0.128 9.970 2.014", "Sc 2.655 3.397 2.028", "N -0.233 3.582 2.059", "Al 2.861 6.624 1.975", "N -0.170 6.736 1.900", "Al 8.085 10.151 1.990", "N 4.720 10.416 1.949", "Al 8.070 3.412 1.929", "N 4.705 3.457 1.769", "Y 7.804 6.599 1.941", "N 4.867 6.419 2.031"]}, "run_times": ["r²SCAN+rVV10 relaxation of the unit cell, with starts or steps proposed by the learned potential PET-MAD, and its Berry phases (4 atoms): 26 s on 8 vCPUs (AMD EPYC).", "r²SCAN+rVV10 relaxations and elastic bands of a clean wall in the DFT code, with starts or steps proposed by the learned potential PET-MAD (36 atoms): 259 s on 8 vCPUs (AMD EPYC).", "r²SCAN+rVV10 single points, with a search for lower electronic states (36 atoms): 39 s on 8 vCPUs (AMD EPYC).", "r²SCAN+rVV10 relaxations of the alloy's two single domains, in the DFT code, with starts or steps proposed by the learned potential PET-MAD (216 atoms): 587 s on 16 vCPUs (AMD EPYC).", "r²SCAN+rVV10 relaxations of the alloy with the wall at one place, in the DFT code, with starts or steps proposed by the learned potential PET-MAD, 5 runs (216 atoms): 298 to 521 s each on 16 vCPUs (AMD EPYC).", "r²SCAN+rVV10 elastic bands of one step of the wall, in the DFT code, with starts or steps proposed by the learned potential PET-MAD, 3 runs (216 atoms): 2,237 to 2,567 s each on 16 vCPUs (AMD EPYC, Intel Xeon).", "r²SCAN+rVV10 single points, with a search for lower electronic states (216 atoms): 1,813 s on 16 vCPUs (AMD EPYC).", "r²SCAN relaxation of the unit cell, with starts or steps proposed by the learned potential PET-MAD, and its Berry phases (4 atoms): 22 s on 8 vCPUs (AMD EPYC).", "r²SCAN single points, with a search for lower electronic states (216 atoms): 1,762 s on 16 vCPUs (AMD EPYC).", "PBEsol relaxation of the unit cell, with starts or steps proposed by the learned potential PET-MAD, and its Berry phases (4 atoms): 20 s on 8 vCPUs (AMD EPYC).", "PBEsol single points, with a search for lower electronic states (216 atoms): 434 s on 16 vCPUs (AMD EPYC).", "LDA relaxation of the unit cell, with starts or steps proposed by the learned potential PET-MAD, and its Berry phases (4 atoms): 17 s on 8 vCPUs (AMD EPYC).", "LDA single points, with a search for lower electronic states (216 atoms): 375 s on 16 vCPUs (AMD EPYC).", "HSE06 relaxation of the unit cell, with starts or steps proposed by the learned potential PET-MAD (4 atoms): 19 s on 8 vCPUs (AMD EPYC).", "HSE06 single points, with a search for lower electronic states (216 atoms): 160 s on one H200."]}